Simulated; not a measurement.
{"formula": "Tm2S3", "space_group": "R-3c", "property": "infrared spectrum", "method": {"name": "r²SCAN, from the harmonic vibrations at Γ and the Born charges", "program": "our DFT code", "known_error": "In our tests of r²SCAN on 200 measured infrared and Raman lines of 41 crystals, half of the frequencies were within 1.6% and nine in ten within 7%, soft ones worst, but no intensity was compared with a measurement; none of those tests used our PAW files with 4f in the core."}, "notes": ["By symmetry, the optical modes are 2A1g + 5Eg, seen in Raman spectra alone; 2A2u + 4Eu, seen in infrared spectra alone; and 2A1u + 3A2g, seen in neither.", "The lines are at their harmonic, transverse frequencies. Stability away from Γ wasn't calculated. Only some are described one by one, mostly the strongest. Intensities are areas, averaged over directions and for a mole of the formula as it's written. A relative one has the largest as 100, and is null where symmetry forbids the line. Brackets give the direction of the field that is absorbed. Only the main shares of the kinetic energy are given. A line with no motion named may still stretch bonds.", "The remaining notes are on the crystal's structure and ground state.", "A real form can lie above another if it is made at high pressure or temperature. DFT can also misrank two forms, as r²SCAN puts rutile above anatase, and hcp Co above bcc.", "Tm is calculated as trivalent, with its 4f electrons held in the core, so their moment and levels are left out. Its PAW file is pslibrary's, regenerated with an added f projector that was set by agreement with VASP.", "The gap in r²SCAN is usually too narrow, but the 4f levels that are left out, above all Pr's and Tb's, can really lie inside a wide gap, and make the real one narrower still."], "caution": "The crystal's structure or ground state is in some doubt; see the notes after the results.", "structure": {"cell": {"a": 6.762, "c": 18.261}, "sites": [["Tm", "12c", 0, 0, 0.1506], ["S", "18e", 0.3031, 0, 0.25]], "relaxed_in": "r²SCAN", "starting_structure": "a measured one from the Crystallography Open Database"}, "values": {"infrared_active_lines": 6, "strongest_line_cm-1": 234, "its_intensity_km_per_mol": 1019, "total_intensity_km_per_mol": 2576, "highest_polar_longitudinal_frequency_cm-1": 340, "lines": [{"frequency_cm-1": 72, "symmetry": "A2g", "relative_intensity": null, "raman_active": false, "kinetic_energy": "Tm 89%"}, {"frequency_cm-1": 95, "symmetry": "Eu (⊥ c)", "relative_intensity": 2, "raman_active": false, "kinetic_energy": "Tm 94%"}, {"frequency_cm-1": 156, "symmetry": "A2u (∥ c)", "relative_intensity": 32, "raman_active": false, "kinetic_energy": "S 84%, Tm 16%"}, {"frequency_cm-1": 166, "symmetry": "Eu (⊥ c)", "relative_intensity": 60, "raman_active": false, "kinetic_energy": "S 84%, Tm 16%"}, {"frequency_cm-1": 234, "symmetry": "Eu (⊥ c)", "relative_intensity": 100, "raman_active": false, "kinetic_energy": "S 91%", "motion": "stretches Tm–S"}, {"frequency_cm-1": 248, "symmetry": "A2u (∥ c)", "relative_intensity": 52, "raman_active": false, "kinetic_energy": "S 93%", "motion": "stretches Tm–S"}, {"frequency_cm-1": 280, "symmetry": "Eu (⊥ c)", "relative_intensity": 7, "raman_active": false, "kinetic_energy": "S 98%", "motion": "stretches Tm–S"}, {"frequency_cm-1": 341, "symmetry": "A2g", "relative_intensity": null, "raman_active": false, "kinetic_energy": "S 100%", "motion": "stretches Tm–S"}], "all_absorbing_lines_cm-1": [95, 156, 166, 234, 248, 280], "their_relative_intensities": [2, 32, 60, 100, 52, 7]}, "ground_state": {"method": "r²SCAN", "program": "our DFT code", "energy_above_hull_meV_per_atom": 14, "magnetic_order_without_4f_moments": "none"}, "notes_on_the_results": {"notes": ["The Born charges, as means over directions and each element's atoms, are 3.93 for Tm and −2.62 for S.", "The remaining notes are on the crystal's structure and ground state.", "The crystal lies 14 meV per atom above another structure of this formula, a measured one (COD 1537163) in space group Ia-3."]}, "run_times": {"this_property": ["Our DFT code, r²SCAN DFPT Γ-point phonons, permittivity and Born charges with their ground state (10 atoms, 50 k-points, 72-point k-mesh for the field's response in a reduced basis): 1.7 min on 16 vCPUs (Intel Xeon)."]}}